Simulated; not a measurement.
{"formula": "ScB12H12", "space_group": "C2/c", "property": "refractive index and optical absorption", "method": {"name": "r²SCAN by independent particles, moved to HSE06's gap, without excitons, local fields, phonons or spin–orbit coupling", "program": "dft", "known_error": "We have no test on magnets, and in our tests on 54 other crystals with direct gaps over 1.2 eV, it missed the refractive index measured below the gap by 3% on average."}, "notes": ["The onsets share the error of HSE06's gap. We have no test on such magnets, and in our tests on 44 magnetic insulators of 3d metals HSE06 missed the measured gap by 0.7 eV on average.", "Coordinates of k are in the reciprocal axes of the conventional cell.", "The remaining notes are on the crystal's structure and ground state.", "r²SCAN can choose the wrong magnetic order, or give one to a crystal that really has none."], "caution": "Some of these results are doubtful; see the notes after them.", "values": {"refractive_index_at_long_wavelengths": 1.84, "electronic_permittivity": 3.4, "refractive_index_at_589_nm": 1.9, "refractive_index_at_589_nm_by_polarisation": {"nearly perpendicular to the ab plane": 1.86, "along b": 1.92, "at 8° from a": 1.94}, "birefringence_at_long_wavelengths": 0.058, "birefringence_at_589_nm": 0.086, "abbe_number": null, "onset_of_direct_absorption_at_1_per_μm_eV": 2.4, "onset_above_band_gap_eV": 0.02, "onset_of_direct_absorption_at_10_per_μm_eV": 5.04, "direct_absorption_at_589_nm_per_μm": 0, "efficiency_of_an_ideal_solar_cell_0.5_μm_thick_by_direct_absorption_percent": 11.0}, "structure": {"cell": {"a": 6.516, "b": 12.027, "c": 12.059, "beta": 92.03}, "sites": [["Sc", "4e", 0, 0.1793, 0.25], ["B", "8f", 0.042, 0.1545, 0.8908], ["B", "8f", 0.0882, 0.0358, 0.807], ["B", "8f", 0.0901, 0.2739, 0.8073], ["B", "8f", 0.1636, 0.2276, 0.6748], ["B", "8f", 0.1667, 0.0809, 0.6732], ["B", "8f", 0.2438, 0.1547, 0.7962], ["H", "8f", 0.0746, 0.1548, -0.0117], ["H", "8f", 0.0822, 0.3419, 0.1672], ["H", "8f", 0.154, 0.0481, 0.3506], ["H", "8f", 0.1629, 0.3571, 0.8467], ["H", "8f", 0.2149, 0.2224, 0.3812], ["H", "8f", 0.2146, 0.4688, 0.3801]], "relaxed_in": "r²SCAN", "starting_structure": "a guess, made by putting other elements into another crystal's structure, and relaxing or resizing it with learned potentials"}, "ground_state": {"method": "r²SCAN", "program": "dft", "energy_above_hull_meV_per_atom": 0, "magnetic_order": "antiferromagnetic"}, "notes_on_the_results": {"notes": ["Every transition is moved up by 1.36 eV, which makes the least direct gap 2.40 eV, as in HSE06. That is also its band gap, to within 0.02 eV.", "The transition across r²SCAN's least direct gap, at a point near k = (0.57, 0, −0.01), is weak: its Kane energy 2|p|²/m is 0.04 eV, as a mean over polarisations. No transition at that point up to 3.0 eV higher has a mean Kane energy of 1 eV.", "Some polarisation reaches 1 per μm at 2.40 eV, and each has done so by 2.87 eV. But they don't all reach it at once until 3.16 eV.", "Up to 9 eV, the mean ε₂, smoothed by 0.1 eV, has peaks of 0.59 at 3.3 eV, 0.63 at 5.1 eV and 3.7 at 7.5 eV.", "The mean index rises by 0.0009 from 656 to 486 nm, for an Abbe number of 960.0, which doesn't count, since the crystal absorbs at or near those wavelengths.", "Sunlight (AM1.5G) offers 7.7 mA/cm² above the band gap of 2.38 eV, of which a film 500 nm thick on a mirror, with no reflection at its front, absorbs 5.8. With only the radiative loss of a perfect absorber with that gap, a film's efficiency would be 11.0%. That is as uncertain as the absorption near the edge.", "The shift exceeds the gap that it corrects, so the strength of the absorption near the edge is uncertain. Where that absorption is strong, the index is uncertain too, even at long wavelengths. In a magnet one shift for all transitions is crude, and those within an ion's own shell, which colour many such crystals, are missing. Local fields would lower the index and the absorption most for light polarised perpendicular to its layers. In our tests on four layered semiconductors, that index less the one within the layers was 0.2 to 0.6 too high, so a large birefringence may be half the real one, and a small one many times too small or of the wrong sign.", "The remaining notes are on the crystal's structure and ground state.", "Without a U, the gap in r²SCAN of a compound with moments on an open d shell can be several times too narrow."]}, "run_times": {"this_property": ["HSE06 single point with band energies (50 atoms, 24 k-points, bands at 5 k-points, spin-polarised): 1.9 min on 16 vCPUs (AMD EPYC).", "r²SCAN single point with independent-particle optics (50 atoms, 108 k-points, 186 bands, k·p interpolation between the k-points, spin-polarised): 2.3 min on 16 vCPUs (AMD EPYC).", "r²SCAN single point with independent-particle optics (50 atoms, 108 k-points, 1 k-point for the optics, 70 empty bands, spin-polarised): 94 s on 16 vCPUs (AMD EPYC).", "Together these used 92 vCPU-minutes."]}}